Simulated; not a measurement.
{"formula": "La3HfN4", "space_group": "Pmn2_1", "property": "Bader charges", "method": {"name": "r²SCAN, with Bader's analysis of the density", "program": "our DFT code", "known_error": "In our tests on over 100 crystals, our DFT code's and VASP's mean charges of an element differed by 0.01 e in the median, and by about 0.3 e at most, in perchlorates, where our DFT code's match a calculation with all the electrons."}, "notes": ["Sites are numbered by element in the order of the structure's list, and are given only where an element's atoms differ by 0.05 e or more.", "A Bader charge is not an oxidation state: in a salt it's usually smaller, and in an alloy it also counts how the atoms share the space.", "Our own script averages the atoms' charges, and gives any maximum of the density on a bond between two like atoms of a non-metal or metalloid to those atoms.", "Electrons between the atoms, as in an electride, count as an atom's unless the density has a maximum there.", "The values leave out spin–orbit coupling."], "caution": "The crystal's structure or ground state is in some doubt; see the notes after the results.", "structure": {"cell": {"a": 8.047, "b": 6.905, "c": 5.696}, "sites": [["La", "2a", 0, 0.1679, 0], ["La", "4b", 0.2481, 0.6665, 0.005], ["Hf", "2a", 0, 0.8356, 0.5245], ["N", "2a", 0, 0.1331, 0.4413], ["N", "2a", 0, 0.8452, 0.8832], ["N", "4b", 0.2165, 0.6894, 0.4408]], "relaxed_in": "r²SCAN", "starting_structure": "a calculated one from the Alexandria database"}, "values": {"mean_charges_e": {"La": 1.7, "Hf": 2.21, "N": -1.83}, "charges_of_unlike_sites_e": {"La1": 1.64, "La2": 1.73, "N1": -1.83, "N2": -1.78, "N3": -1.85}, "mean_basin_volumes_Å3": {"La": 23.3, "Hf": 13.6, "N": 18.7}}, "ground_state": {"method": "r²SCAN", "program": "our DFT code", "energy_above_hull_meV_per_atom": 77, "magnetic_order": "ferromagnetic", "kind_of_order_is_decided_in_this_method": false}, "notes_on_the_results": {"notes": ["The remaining notes are on the crystal's structure and ground state.", "The magnetic order is undecided, since a rougher run with opposed spins, which are slight within the atomic spheres, ended near or below parallel spins and wasn't followed up. DFT often gives a metal weak moments that the real one lacks, so this one's may not be real."]}, "run_times": {"this_property": ["Our DFT code, r²SCAN single point with Bader charges (16 atoms, 280 k-points, spin-polarised): 98 s on 16 vCPUs (Intel Xeon)."]}}